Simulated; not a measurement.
{"formula": "Cu2Ga2TeS3", "space_group": "C2", "property": "point defect", "of": {"defect": "Tm on Cu's site"}, "method": {"name": "r²SCAN supercell at one k-point, searched from several starting structures in PBEsol, corrected for its size, and set against HSE06's band edges, with the 4f electrons of Tm held in the core, as many as Tm³⁺ has", "program": "VASP 6.6.1, with our DFT code for the band edges and the permittivity, and pydefect 0.10.1 for the correction", "known_error": "This sort of defect wasn't checked systematically, but donors' levels deeper than 0.1 eV were 0.4 eV from measured ones on average, and anion vacancies' 0.6 eV; any level at which the 4f shell of Tm gains or loses an electron is missing, and so is any charge that needs one; formation energies were 0.5 eV off for Schottky and Frenkel pairs, nearly all in halides, and a like calculation of neutral oxygen vacancies was 0.8 eV off."}, "notes": ["Charges from +2 to 0 were calculated, in a supercell of 48 atoms whose images lie 10.3 Å apart. There, at one mean-value k-point, away from Γ, VASP relaxed eleven defect structures with PBEsol, and then, with r²SCAN, the best at each charge that the defect held. A relaxation stops, often at its first step in the second functional, once it is predicted to gain under 4 meV more in the first or 8 meV in the second, and that gain is counted. One that runs out of steps may have up to 50 meV left. The size correction (after Kumagai and Oba) uses a static permittivity of 10.7 to 11.6 by axis.", "The remaining notes are on the crystal's structure and ground state.", "r²SCAN puts Cu's and Ag's filled d levels too high, so such a compound's gap is typically 0.6 to 1.1 eV too narrow, and can close."], "caution": "Some of these results are doubtful; see the notes after them.", "values": {"host_band_gap_eV": 1.77, "stable_charges": [2, 1, 0], "further_charges_may_be_stable": true, "transition_levels": [{"charges": "+2/+1", "above_valence_band_eV": 1.04, "below_conduction_band_eV": 0.73}, {"charges": "+1/0", "above_valence_band_eV": 1.05, "below_conduction_band_eV": 0.72}], "formation_energy_with_fermi_level_at_valence_band_top_eV": {"+2": 0.64, "+1": 1.69, "0": 2.74}, "formation_energy_with_fermi_level_in_mid_gap_eV": 2.41, "growth_for_these_energies": {"favours_the_defect": "most", "chemical_potentials_from_elements_at_0_K_eV": {"Tm": -4.19, "Cu": -0.01}, "in_equilibrium_with": ["the phases into which the crystal would decompose, in its place", "solid CuGaS₂ from the Materials Project", "solid CuGaTe₂ from the Materials Project", "solid Cu₅Ga (structure by analogy)", "solid GaTe from the Materials Project", "solid Tm₂S₃ from the Materials Project"]}, "unpaired_electrons_outside_4f_shells": {"+2": 0, "+1": 1, "0": 0}, "capture_of_a_carrier": {"charge_before": 1, "captures": "hole", "zero_phonon_line_eV": 1.04, "relaxation_energy_eV": 0.56, "mean_phonon_energy_meV": 19, "huang_rhys_factor": 29.8, "classical_barrier_to_nonradiative_capture_eV": 0.1, "emission_peak_if_radiative_eV": 0.48, "emission_width_at_300_K_eV": 0.41}}, "structure": {"cell": {"a": 12.141, "b": 5.484, "c": 5.513, "beta": 116.31}, "sites": [["Cu", "4c", 0.1382, 0, 0.8629], ["Ga", "4c", 0.1301, 0.5417, 0.3961], ["Te", "2a", 0, 0.2593, 0], ["S", "2b", 0, 0.78, 0.5], ["S", "4c", 0.25, 0.2769, 0.746]], "relaxed_in": "r²SCAN", "starting_structure": "a calculated one from the Open Quantum Materials Database"}, "ground_state": {"method": "r²SCAN", "program": "our DFT code", "energy_above_hull_meV_per_atom": 42, "magnetic_order": "none"}, "notes_on_the_results": {"notes": ["Aligned by the mean electrostatic potential, HSE06's valence-band top lies 0.63 eV below r²SCAN's, and its conduction-band bottom 0.17 eV above r²SCAN's, whose gap is 0.98 eV with the supercell's settings. These values leave out spin–orbit coupling, which narrows the ground state's gap by 0.02 eV. Unless it is said below, a deep level stays put while those edges move, so its depth changes by that edge's shift.", "At a charge of +2, it has 3 S at 2.57 Å, 1 Te at 3.00 Å and 1 Cu at 3.11 Å, where Cu had 3 S at 2.31 Å and 1 Te at 2.56 Å, and lies 0.6 Å off the site. At a charge of +1, with one unpaired electron and 71% of the atoms' spin on one Tm, one Ga and two S, it has 3 S at 2.55 to 2.60 Å, 1 Ga at 2.94 Å and 1 Te at 3.06 Å, where Cu had 3 S at 2.31 Å and 1 Te at 2.56 Å, and lies 0.6 Å off the site. At a charge of 0, it has 3 S at 2.56 to 2.64 Å, 1 Ga at 2.76 Å and 1 Te at 3.06 Å, where Cu had 3 S at 2.31 Å and 1 Te at 2.56 Å, and lies 0.6 Å off the site.", "The competing phases have Tm only as trivalent, so a real phase with another valence could raise the defect's least cost. These energies put the crystal 42 meV per atom above its competing phases of other formulas, so it is taken as level with them, which narrows the chemical potentials' range or fixes them.", "At a charge of +1 the defect can capture a hole from the valence-band top, which frees 1.04 eV. The atoms then move, by 6.0 amu^½ Å in mass-weighted distance, and give 0.56 eV to phonons, so the emission peaks at 0.48 eV. By the forces that set off that motion, the phonons' mean energy is 19 meV, and so the Huang–Rhys factor is 30. That makes the band 0.24 eV wide at half its height in the cold, and 0.41 eV at 300 K. The two states' parabolas cross 0.10 eV up, which is the classical barrier to capture without light. Any error in HSE06's gap passes into these energies. Stiff modes rule the phonons' mean energy, so the Huang–Rhys factor is a lower bound. This isn't the light of a transition within Tm's own d or f shells, which wasn't calculated. In our tests in GaN, this method's emission peaks were 0.15 to 0.9 eV too low.", "The 4f electrons of Tm are held in the core, so any band edge, level or trapping that they would bring is left out. No run was made at a negative charge, since the search stops where PBEsol shows no level of the defect's own for more electrons, so such a state isn't ruled out.", "These further numbers aren't settled. At a charge of +1 the search for a trapped electron found one that is bound by 0.70 eV, but only 18% of it lies on its leading atom. The distortion that traps the electron costs 0.54 eV, so that its light would peak at 0.53 eV.", "The charge +1 is stable by only 0.01 eV, which is within this method's error, so it may not be stable at all. Only the nearest neighbours are listed, so longer bonds may be left out."]}, "run_times": {"this_property": ["Our DFT code, r²SCAN single point (8 atoms, 60 k-points): 8 s on 4 vCPUs (AMD EPYC).", "Our DFT code, HSE06 single point with band energies (8 atoms, 5×5×5 k-mesh, bands at 3 k-points): 2.5 min on 16 vCPUs (AMD EPYC).", "Our DFT code, r²SCAN single point with band energies (8 atoms, 128 k-points, bands at 4 k-points): 13 s on 4 vCPUs (AMD EPYC).", "Our DFT code, r²SCAN DFPT Γ-point phonons, permittivity and Born charges with their ground state (8 atoms, 128 k-points, 432-point k-mesh for the density and further k-points of its own for the field's response): 2.4 min on 16 vCPUs (AMD EPYC).", "pydefect, finite-size charge corrections, 16 runs: 2 to 3 s each on 4 vCPUs (AMD EPYC), summing to 36 s.", "Its runs, timed or not, include those on the perfect crystal, and any on an element, but not those behind its hull of competing phases."]}}